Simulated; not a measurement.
{"formula": "MnBPO4(OH)2", "space_group": "P3_121", "property": "magnetic ground state among collinear orders", "method": {"name": "r²SCAN+U (U = 1.7 eV on Mn)", "program": "dft", "known_error": "On oxides and halides with a U in our tests, it told rightly whether a magnet has a net moment or is an antiferromagnet in 158 of 184, missed measured ordered moments by 0.3 μB on average, and gave an order to 10 of 11 that really have none. Its competing phases and elements may have used any of our builds. Put on one zero, their energies agreed within 0.13 meV per atom in nine of ten, but about one magnetic run in fifty ended in another state."}, "notes": ["The moments are spins alone, and a site's is that within a sphere whose radius is about 0.4 of its atom's shortest bond.", "A label such as Mn1 counts that element's sites, in the structure's order.", "In our tests on oxides of divalent Mn or Ni, the gap in r²SCAN with a U was mostly too narrow, by up to 1.8 eV."], "caution": "Some of these results are doubtful; see the notes after them.", "values": {"magnetic_order": "ferrimagnetic", "kind_of_order_is_decided_in_this_method": false, "net_moment_μB_per_formula_unit": 0.0, "site_moments_μB": {"Mn1": 4.27, "Mn2": -4.32}, "list_of_orders": [{"order": "spins opposed in all of the Mn1–Mn2 pairs at 3.32 Å, none of the Mn1–Mn1 pairs at 4.60 Å and 1/3 of the Mn1–Mn2 pairs at 5.65 Å", "energy_meV_per_magnetic_atom": -1.8}, {"order": "the ground state's order (spins opposed in all of the Mn1–Mn2 pairs at 3.32 Å, none of the Mn1–Mn1 pairs at 4.60 Å and all of the Mn1–Mn2 pairs at 5.65 Å)", "energy_meV_per_magnetic_atom": -1.7}, {"order": "spins opposed in 2/3 of the Mn1–Mn2 pairs at 3.32 Å, none of the Mn1–Mn1 pairs at 4.60 Å and 2/3 of the Mn1–Mn2 pairs at 5.65 Å", "energy_meV_per_magnetic_atom": -1.3}, {"order": "parallel spins", "energy_meV_per_magnetic_atom": 0}]}, "structure": {"cell": {"a": 7.559, "c": 12.937}, "sites": [["Mn", "3a", 0.1229, 0, "1/3"], ["Mn", "3b", 0.2558, 0, "5/6"], ["H", "6c", 0.0241, 0.6262, 0.267], ["H", "6c", 0.2851, 0.5995, 0.0709], ["B", "6c", 0.2404, 0.5483, 0.5379], ["P", "6c", 0.0881, 0.3334, 0.9014], ["O", "6c", 0.0137, 0.2248, 0.3343], ["O", "6c", 0.0453, 0.4571, 0.4827], ["O", "6c", 0.0773, 0.8658, 0.4899], ["O", "6c", 0.1544, 0.7508, 0.275], ["O", "6c", 0.2087, 0.5852, 0.1341], ["O", "6c", 0.2453, 0.7145, 0.6025]], "relaxed_in": "r²SCAN+U (U = 1.7 eV on Mn)", "starting_structure": "a calculated one from the Materials Cloud three-dimensional crystals database, as copied in the data set Massive Atomic Diversity"}, "ground_state": {"method": "r²SCAN+U", "program": "dft", "energy_above_hull_meV_per_atom": 0}, "notes_on_the_results": {"notes": ["By their coarse meshes of k-points, the list's energies can be several meV off.", "The magnetic order is undecided, since the lowest states are too close to rank with confidence. One of them has a net moment of 1.7 μB per formula unit, and the values are for another. Its opposed Mn moments are equal, as in an antiferromagnet, and it counts as ferrimagnetic only because no symmetry relates their sites. Spins are opposed in all of the Mn1–Mn2 pairs at 3.32 Å and in none of the Mn1–Mn1 pairs at 4.60 Å.", "No state is clearly lower than this one, of those found from 15 collinear starts. The list's distances and energies, per Mn, are from rougher runs with fewer k-points, on the structure relaxed from parallel spins. With the full k-points, and relaxed only where that promised a gain, this state lies 1.7 meV per Mn below parallel spins. Relaxing this order promised next to no gain, so its structure is the one to which the parallel start relaxed. In the rougher runs, an opposed order at −1.8 meV per Mn has a gap in r²SCAN+U that is 0.39 eV wider than parallel spins'. The list leaves out further states, from −1.3 up."]}}